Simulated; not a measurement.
{"property": "adsorption energy", "adsorbate": "Br2", "adsorbate_name": "bromine", "adsorbate_formula": "Br2", "surface": "bare NiSi(010), in the setting Pnma, whose b is the shortest axis", "series": ["Adsorption of the halogens on bare NiSi(010), in the setting Pnma, whose b is the shortest axis, changing the halogen", "Adsorption of Br2 on bare silicides and aluminides, changing the compound"], "definition": "The energy of the slab with one adsorbate, less those of the relaxed clean slab and the free adsorbate, so that a negative one means binding. It has no zero-point, thermal or spin–orbit term.", "method": "Plane-wave PAW DFT, with a dipole correction and Gaussian smearing of 0.2 eV, extrapolated to none. r²SCAN+rVV10 relaxed the slabs at a cutoff of 570 eV with a shifted 2×2 mesh, and their energies are single points with a shifted 3×3 mesh. rev-vdW-DF2, vdW-DF2 and RPBE each relaxed the lowest structure and its references again, with no search of its own (so a looser form may be lower in it) and with the slab scaled to its own lattice, at 510 eV (570 for vdW-DF2). The free adsorbate is in a box, at Γ with 0.01 eV of smearing. The DFT code's cutoffs are the middle of a smooth edge, and its single points have its search for lower electronic states. The slab's runs have no spin.", "slab": "The slab was cut from the bulk crystal, with 5 atomic layers. The lowest 2 are held at the bulk's places. Its cell has 40 Ni and 40 Si, and one adsorbate on one side, which is 0.89 per nm².", "search": "The learned potential PET-MAD with D3 and another learned potential proposed poses from 208 starts and 24 further moves. DFT took a few steps in 9 trials, and went on to relax 5. The search was for the whole molecule, and didn't look for its reactions, whose products may lie much lower. Starts were put in contact, so a barrier may lie between the gas and a structure here.", "known_errors": "This sort of face wasn't checked against measurements. On others r²SCAN+rVV10 mostly bound small adsorbates too strongly, with mean errors of 23% for atoms, radicals and CO on bare metals, 31% for other molecules there and 41% on bare conducting compounds. Against the RPA on its own structures, on Cu, Ru, Mo and TiN, r²SCAN+rVV10 bound molecules more strongly by 0.42 eV on average (44%, in 38 cases), and atoms and radicals by 0.45 eV (12%, in 17). rev-vdW-DF2 did so by 21% and 13%. In 70 random cases, two searches that were at least as thorough as this one differed by over 0.05 eV in five (by up to 1.2 eV, or about 50%), and in a sixth only one of them found a minimum with the molecule whole. So a lower structure is missed in a few per cent or more. In 25 cases, 1.3 to 2 times the area moved the energy by 0.02 eV on average (1%), and 0.19 at most. On ten metallic faces two more held layers moved CO's and O's energies by 0.06 eV on average (2%), and by 0.13 at most.", "notes": ["This five-layer slab takes a (1×2) distortion of up to 0.5 Å, which is calculated and not a measured one, and an adsorbate can change it.", "The energies here count from a higher, metastable form."], "outcome": "No start stayed whole when DFT relaxed it, even one that began with no bond to the surface, so there is no value for the whole adsorbate. The rest is for the lowest product of those starts or of the same at other sites, which needn't be the lowest that there is.", "energy_of_that_product_eV": {"r²SCAN+rVV10": -4.47, "rev-vdW-DF2": null, "vdW-DF2": -3.46, "RPBE": -3.47}, "why_null": {"rev-vdW-DF2": "In that functional the slab distorted far from the adsorbate, so its energy isn't that of binding alone."}, "agreement": "The 3 functionals agree on the sign. They span 1.01 eV, or 23% of r²SCAN+rVV10's value.", "in_r²SCAN+rVV10": {"geometry": {"about": "A bond here is a distance within 0.4 Å of the sum of two covalent radii, or 0.3 Å with H.", "binding": "It is split into 2 × Br (bonded to the surface's Si). Within the adsorbate 1 Br–Br bond opened.", "bonds_to_the_surface": {"adsorbate Br to surface Si": {"ang": [2.26, 2.26], "bond_index_ICOBI": [0.83, 0.83]}}, "height_of_its_lowest_Br_over_the_outermost_Ni_and_Si_ang": 2.25, "largest_move_in_the_slab_but_for_H_ang": {"Si": 0.1}, "shortest_distance_to_its_periodic_images_ang": 5.09}, "rVV10's_term_within_the_whole_eV": -0.29, "bader_charges_e": {"net_on_the_adsorbate's_atoms": -1.37, "at_its_closest_bonds_before_and_after": {"adsorbate Br": [0.0, -0.69], "surface Si": [0.27, 0.78]}}, "dipole_of_the_free_adsorbate_debye": 0.0, "work_function_clean_and_covered_eV": [4.81, 5.08], "other_relaxed_structures": [{"binding": "It is split into Br (bonded to the surface's Ni) and Br (bonded to the surface's Si). Within the adsorbate 1 Br–Br bond opened. Within the slab 2 Ni–Si and 1 Si–Si bonds opened and 1 Ni–Si and 3 Si–Si bonds formed.", "energy_from_the_same_zero_eV": -4.41}], "structure": {"about": "In Å, from the slab's nearest atom, with z along the outward normal.", "cell_ang": [[10.179, 0.0, 0.0], [0.0, 11.095, 0.0], [0.0, 0.0, 24.0]], "adsorbate": ["Br -4.69 -0.71 2.11", "Br 0.41 -0.71 2.11"], "nearest_atoms_of_the_slab": ["Si 0.00 0.00 0.00", "Si -5.09 0.00 0.00", "Si 2.55 -2.71 -0.13", "Si -2.54 -2.71 -0.13", "Ni -6.79 1.48 -0.14", "Ni -1.70 1.48 -0.14", "Ni 0.97 -1.62 -1.53", "Ni -4.12 -1.62 -1.53", "Ni -4.21 2.24 -0.25", "Ni 0.88 2.24 -0.25"]}}, "as_the_other_functionals_relaxed_it": {"vdW-DF2": {"lattice_longer_by_percent": 4.0, "bond_from_its_Br_to_Si_ang": 2.34, "clean_slab's_largest_move_from_r²SCAN+rVV10's_scaled_one_ang": 0.5}, "RPBE": {"lattice_longer_by_percent": 1.8, "bond_from_its_Br_to_Si_ang": 2.3}}, "orbital_levels_from_the_vacuum_eV": {"about": "An empty level within 1.2 eV of the vacuum is left out.", "r²SCAN+rVV10": {"free_adsorbate": {"highest_filled": -7.11, "lowest_empty": -4.46}}}, "runs_below": "They are those on the slab with its adsorbate, and any that ran out of memory. The references' had like inputs, and are left out with their warnings. The first steps were stopped after six on purpose, which the DFT code can call a failure.", "run_times": ["relaxations with a learned potential, and not DFT (82 atoms): 26 s on one shared H100.", "search for poses with the learned potential PET-MAD-S 1.6.0 and D3 (82 atoms): 498 s on 16 vCPUs (AMD EPYC).", "r²SCAN+rVV10 first steps from several poses in the DFT code, 3 runs (82 atoms): 233 to 835 s each on 8 vCPUs (AMD EPYC, Intel Xeon).", "r²SCAN+rVV10 relaxation, 4 runs (82 atoms): 161 to 1,034 s each on 8 vCPUs (AMD EPYC, Intel Xeon).", "r²SCAN+rVV10 single point, 2 runs (82 atoms): 420 to 784 s each on 8 vCPUs (Intel Xeon).", "rev-vdW-DF2 relaxation (82 atoms): 136 s on 8 vCPUs (Intel Xeon).", "rev-vdW-DF2 single point (82 atoms): 100 s on 8 vCPUs (Intel Xeon).", "vdW-DF2 relaxation (82 atoms): 316 s on 8 vCPUs (Intel Xeon).", "vdW-DF2 single point (82 atoms): 80 s on 8 vCPUs (AMD EPYC).", "RPBE relaxation (82 atoms): 47 s on 8 vCPUs (AMD EPYC).", "RPBE single point (82 atoms): 224 s on 8 vCPUs (Intel Xeon)."]}